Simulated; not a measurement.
{"material": "amorphous Hf₇₅Si₁₇La₈ oxide", "family": "amorphous high-κ oxides", "design": {"base": "Hf", "second": "La", "second_percent": 8, "third": "Si", "third_percent": 17, "fourth": null, "fourth_percent": 0, "nitrogen": 0}, "nominal_atomic_percent": {"Hf": 25.34, "La": 2.7, "O": 66.22, "Si": 5.74}, "method": "One cell of this glass, which learned potentials quenched from the melt and DFT then relaxed. One cell's values scatter about the glass's. Springs kept the hot anions from pairing. So fast a quench leaves more disorder than a real glass has, and the composition may really crystallise or unmix. VASP then calculated the cells in r²SCAN+rVV10 at one k-point, without spin. A cell counts as relaxed if no force is over 0.15 eV/Å. A learned potential proposes how the ions follow a strain or a field, and directions in which it slides are pinned. That can leave one cell's modulus a fifth too high. The moduli are Voigt's averages, an upper bound. Neighbours are counted within 1.32 times the cation's usual distance to its three nearest anions, and their means are over the cations. The mean bond length averages each kind of bond's median. The formation energy is from the elements' crystals and molecules, whose runs had their own cutoff and k-meshes, with no correction. The electrons' responses are plain r²SCAN's. The spectrum is of independent electrons on a finer mesh, with the empty bands raised by HSE06's shift. Tauc's line is fitted where α is 30,000 to 200,000 per cm, and no gap is given where it ends well below the cells' lowest transitions. The index is at 633 nm, from ε∞ in a finite field, with that spectrum's dispersion.", "check_against_measurements": {"summary": "Against measurements on dense films and bulk glasses of oxides and oxynitrides, this method's mean error, and its root-mean-square error in a change, were: density 1% low and 5% (45 cases); Young's modulus 18% low and 21% (29 cases); index 1% high and 3% (34 cases); dielectric constant κ 3% low and 37% (76 cases); Tauc gap 13% low and 23% (31 cases, and 1 with no value). Over amorphous materials of all sorts, they were 1% high and 2% for 50 bond lengths, and 1% high and 13% for 53 coordination numbers. No formation energy or thermal conductivity was compared.", "properties": {"density": {"bar": "met", "least_change_taken_as_resolved": "12%"}, "Young's modulus": {"bar": "missed, with an error in a change of 21% (23% among films), against a bar of 11% and 64% for predicting no change", "least_change_taken_as_resolved": "26%"}, "refractive index": {"bar": "missed, with an error in a change of 4.1% among films, against a bar of 3.5% and 19% for predicting no change", "least_change_taken_as_resolved": "7%"}, "dielectric constant κ": {"bar": "missed, with an error in a change of 37% (45% among films), against a bar of 15% and 90% for predicting no change", "least_change_taken_as_resolved": "57%"}, "Tauc gap": {"bar": "missed, with an error in a change of 23%, against a bar of 9% and 39% for predicting no change", "least_change_taken_as_resolved": "26%"}, "mean bond length": {"bar": "missed, with an error in a change of 2.7% among films, against a bar of 2% and 22% for predicting no change", "least_change_taken_as_resolved": "4%"}, "mean coordination number": {"bar": "missed, with an error in a change of 13% (15% among films), against a bar of 10% and 69% for predicting no change", "least_change_taken_as_resolved": "17%"}}}, "atoms_in_the_cell": {"Hf": 25, "La": 2, "O": 65, "Si": 6}, "density_g_per_cm3": 8.003, "youngs_modulus_gpa": 153.718, "mean_coordination": 6.121, "mean_bond_length_angstrom": 2.084, "formation_energy_ev_per_atom": -3.581, "static_dielectric_constant": 16.236, "refractive_index": 1.993, "tauc_gap_ev": 5.39, "bulk_modulus_gpa": 141.402, "shear_modulus_gpa": 58.279, "electronic_dielectric_constant": 3.867, "hse06_gap_between_levels_at_gamma_ev": 5.329, "failures": [], "structure_from_the_learned_potential": {"cubic_cell_side_angstrom": 10.752, "positions_angstrom": {"Hf": [[5.611, 3.474, 8.328], [6.004, 7.058, 1.965], [4.459, 6.031, 10.052], [2.257, 2.738, 4.482], [0.761, 1.874, 9.552], [8.948, 3.779, 8.613], [2.282, 10.44, 6.703], [2.003, 8.168, 1.276], [3.834, 0.458, 9.749], [8.685, 9.857, 4.373], [7.726, 3.58, 5.667], [6.35, 3.827, 1.035], [5.033, 4.147, 4.04], [6.072, 10.55, 1.563], [2.87, 3.516, 0.913], [5.704, 1.093, 5.206], [10.148, 1.575, 5.548], [0.676, 5.301, 9.732], [8.251, 1.83, 2.9], [4.59, 8.843, 4.631], [9.847, 7.01, 2.493], [7.634, 0.998, 9.848], [10.393, 3.861, 1.944], [10.18, 10.537, 1.192], [3.045, 5.896, 6.714]], "La": [[7.46, 6.935, 6.08], [8.086, 7.717, 10.153]], "O": [[1.24, 7.404, 10.138], [9.193, 5.225, 5.871], [5.779, 0.215, 10.28], [4.472, 3.337, 2.135], [1.471, 8.972, 7.847], [9.415, 5.596, 9.391], [3.382, 9.144, 2.981], [7.292, 9.416, 5.893], [7.804, 0.998, 4.886], [7.351, 4.573, 7.567], [9.289, 2.976, 4.237], [10.136, 0.375, 3.893], [2.075, 0.851, 8.337], [10.449, 8.478, 1.265], [6.29, 8.73, 0.942], [7.537, 0.185, 8.07], [0.28, 0.121, 10.285], [3.416, 7.429, 8.568], [2.591, 1.867, 10.64], [4.748, 3.96, 10.392], [3.949, 7.113, 1.047], [1.373, 9.232, 5.228], [9.158, 7.917, 4.24], [8.501, 8.4, 7.901], [4.045, 0.235, 1.315], [4.566, 1.878, 8.578], [6.004, 5.15, 2.582], [4.224, 2.366, 4.819], [8.081, 10.47, 2.519], [6.867, 1.728, 1.301], [4.458, 5.142, 7.989], [2.613, 5.204, 10.601], [1.252, 7.48, 3.101], [1.678, 3.565, 2.682], [9.064, 2.609, 6.897], [3.272, 4.609, 5.13], [5.817, 7.659, 9.095], [9.58, 10.445, 6.387], [1.612, 5.717, 7.936], [6.565, 2.786, 3.948], [2.52, 1.087, 3.376], [8.041, 6.986, 1.765], [8.486, 10.216, 0.006], [7.121, 3.129, 9.725], [0.728, 3.494, 0.225], [3.112, 7.39, 5.125], [9.962, 1.769, 1.736], [5.092, 7.874, 6.559], [10.315, 5.269, 3.53], [6.242, 2.474, 6.62], [10.624, 5.697, 1.061], [9.386, 2.015, 9.59], [8.327, 3.783, 1.781], [6.312, 5.846, 0.143], [4.128, 10.515, 5.746], [2.765, 9.307, 10.311], [0.267, 3.628, 8.525], [0.662, 3.726, 5.413], [5.991, 7.682, 3.886], [1.517, 10.106, 1.748], [4.18, 9.826, 8.165], [5.603, 10.494, 3.624], [1.388, 1.318, 5.79], [0.843, 6.439, 5.467], [6.332, 5.067, 5.247]], "Si": [[2.899, 10.652, 2.428], [2.106, 8.363, 9.152], [1.549, 7.735, 4.693], [8.275, 9.833, 7.191], [4.788, 8.345, 8.077], [10.627, 5.124, 5.127]]}}, "structure_relaxed_by_dft": {"cubic_cell_side_angstrom": 10.727, "positions_angstrom": {"Hf": [[5.585, 3.463, 8.301], [5.984, 7.035, 1.958], [4.444, 6.011, 10.012], [2.261, 2.732, 4.486], [0.76, 1.871, 9.545], [8.922, 3.775, 8.59], [2.283, 10.421, 6.686], [2.003, 8.118, 1.264], [3.819, 0.444, 9.736], [8.641, 9.832, 4.354], [7.716, 3.565, 5.638], [6.34, 3.826, 1.017], [5.02, 4.136, 4.022], [6.062, 10.518, 1.541], [2.86, 3.51, 0.917], [5.698, 1.085, 5.2], [10.12, 1.562, 5.516], [0.669, 5.289, 9.724], [8.22, 1.836, 2.877], [4.611, 8.824, 4.626], [9.821, 6.994, 2.497], [7.621, 1.008, 9.837], [10.377, 3.852, 1.959], [10.163, 10.508, 1.24], [3.023, 5.893, 6.696]], "La": [[7.442, 6.901, 6.086], [8.089, 7.711, 10.154]], "O": [[1.217, 7.385, 10.106], [9.182, 5.205, 5.881], [5.763, 0.206, 10.243], [4.469, 3.328, 2.126], [1.446, 8.954, 7.813], [9.38, 5.588, 9.391], [3.398, 9.103, 2.98], [7.236, 9.424, 5.872], [7.813, 1.024, 4.873], [7.326, 4.575, 7.543], [9.282, 2.976, 4.201], [10.114, 0.353, 3.85], [2.051, 0.843, 8.322], [10.404, 8.449, 1.256], [6.273, 8.7, 0.922], [7.505, 0.208, 8.048], [0.286, 0.126, 10.302], [3.395, 7.412, 8.542], [2.595, 1.864, 10.616], [4.728, 3.95, 10.358], [3.938, 7.085, 1.046], [1.381, 9.229, 5.2], [9.137, 7.899, 4.244], [8.46, 8.388, 7.877], [4.034, 0.213, 1.308], [4.537, 1.868, 8.545], [5.994, 5.138, 2.57], [4.222, 2.359, 4.815], [8.059, 10.454, 2.499], [6.843, 1.725, 1.275], [4.439, 5.13, 7.961], [2.602, 5.2, 10.581], [1.251, 7.456, 3.095], [1.675, 3.554, 2.685], [9.05, 2.603, 6.875], [3.269, 4.601, 5.116], [5.8, 7.629, 9.073], [9.541, 10.421, 6.364], [1.603, 5.701, 7.927], [6.548, 2.774, 3.929], [2.529, 1.081, 3.37], [8.018, 6.966, 1.761], [8.464, 10.203, 0.021], [7.1, 3.121, 9.689], [0.735, 3.488, 0.237], [3.118, 7.381, 5.109], [9.936, 1.777, 1.726], [5.084, 7.844, 6.542], [10.294, 5.266, 3.538], [6.236, 2.472, 6.6], [10.62, 5.691, 1.075], [9.366, 2.017, 9.575], [8.303, 3.783, 1.769], [6.295, 5.832, 0.137], [4.136, 10.491, 5.732], [2.749, 9.282, 10.286], [0.267, 3.624, 8.515], [0.664, 3.712, 5.408], [6.001, 7.653, 3.878], [1.513, 10.051, 1.765], [4.152, 9.8, 8.139], [5.619, 10.469, 3.609], [1.385, 1.31, 5.772], [0.861, 6.429, 5.471], [6.331, 5.053, 5.215]], "Si": [[2.896, 10.607, 2.434], [2.078, 8.347, 9.12], [1.556, 7.728, 4.681], [8.231, 9.823, 7.17], [4.771, 8.322, 8.057], [10.616, 5.116, 5.132]]}}, "run_times": ["melt and quench on the learned potential PET-MAD-S 1.6 (with VASP's single points, to correct its pressure), 6 runs (98 to 100 atoms): 8,262 to 12,620 s each on 4 vCPUs (AMD EPYC).", "r²SCAN+rVV10 relaxation in VASP, 6 runs (98 to 100 atoms): 556 to 9,667 s each on 16 vCPUs (AMD EPYC).", "r²SCAN response to a field in VASP, 4 runs (98 to 100 atoms): 1,251 to 2,373 s each on 16 vCPUs (AMD EPYC, Intel Xeon).", "r²SCAN+rVV10 force constants in VASP, 4 runs (98 to 100 atoms): 762 to 912 s each on 16 vCPUs (AMD EPYC).", "r²SCAN+rVV10 elastic constants in VASP, 6 runs (98 to 100 atoms): 987 to 1,738 s each on 16 vCPUs (AMD EPYC, Intel Xeon).", "HSE06 levels in VASP, 4 runs (98 to 100 atoms): 201 to 337 s each on 16 vCPUs (AMD EPYC, Intel Xeon).", "r²SCAN optical spectrum in VASP, 4 runs (98 to 100 atoms): 636 to 1,191 s each on 16 vCPUs (AMD EPYC, Intel Xeon)."]}